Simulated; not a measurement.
{"formula": "CsIn3F10", "space_group": "Pmma", "property": "lattice thermal conductivity", "of": {"temperature_K": 600}, "method": {"name": "the phonons' Boltzmann equation by relaxation times, with three-phonon and isotope scattering, and wave-like tunnelling between branches, on forces from r²SCAN", "program": "The DFT code and phono3py 4.13, with our own scripts for the force constants", "known_error": "In our tests near 300 K, some in PBEsol, crystals that were too anharmonic for this method or had imaginary modes came out at 0.3 to 4 times the measured value."}, "notes": ["The crystal is taken as perfectly ordered, and any mixing of its elements on one kind of site, as in a solid solution, would usually lower the conductivity, and greatly if their masses differ widely.", "An element's sites are numbered in the order in which the structure lists them.", "Wavevectors q are in the reciprocal axes of the conventional cell.", "The remaining notes are on the crystal's structure and ground state.", "The gap of a halide in r²SCAN is typically 25 to 35% too narrow, by our tests."], "caution": "Some of these results are doubtful; see the notes after them.", "structure": {"cell": {"a": 8.142, "b": 7.778, "c": 6.822}, "sites": [["Cs", "2e", 0.25, 0, 0.0219], ["In", "2b", 0, 0.5, 0], ["In", "4h", 0, 0.2302, 0.5], ["F", "2d", 0, 0.5, 0.5], ["F", "2f", 0.25, 0.5, 0.075], ["F", "4i", 0.0286, 0, 0.6737], ["F", "4k", 0.25, 0.2207, 0.4334], ["F", "8l", 0.0445, 0.3023, 0.8032]], "relaxed_in": "r²SCAN", "starting_structure": "a calculated one from the Materials Cloud three-dimensional crystals database, as copied in the data set Massive Atomic Diversity"}, "values": {"conductivity_W_per_m_K": null}, "ground_state": {"method": "r²SCAN", "program": "dft", "energy_above_hull_meV_per_atom": 0, "magnetic_order": "none"}, "notes_on_the_results": {"notes": ["The conductivity isn't settled, since the fitted force constants give imaginary phonons, among them one of 12i cm⁻¹ at q = (0, 1/2, 0) (in the Brillouin zone of Pmma), moving the atoms mostly along a, with 53% of its kinetic energy on F (40% on F5) and 47% on In (40% on In1), so the crystal may be unstable at 0 K in this method, though the error from the fit or the k-points can be as large in a soft mode.", "With the imaginary modes simply left out, phono3py gives 0.96 W/(m K) at 600 K, as a mean over directions, with principal values from 0.89 to 1.0. That is by relaxation times and tunnelling, and without four-phonon scattering. It may be far off, and counts as no value. In our test in DFT, five real crystals with modes of up to 110i cm⁻¹ came out at 0.3 to 1.9 times their measured conductivities.", "Its harmonic spectrum, by frozen waves, leaves it unsettled whether any mode is imaginary. The lowest came out at 8i cm⁻¹ at q = (0, 1/2, 0)."]}, "run_times": {"this_property": ["Drawing of randomly displaced supercells: 2 s on 4 vCPUs (AMD EPYC).", "r²SCAN single point, 54 runs: from 8 s (112 atoms, 2 k-points) to 51 s (140 atoms, 2×2×2 k-mesh) on 16 vCPUs (AMD EPYC), summing to 16 min.", "r²SCAN DFPT permittivity and Born charges with their ground state (28 atoms, 24 k-points, further k-points of its own for the field's response): 23 s on 16 vCPUs (AMD EPYC).", "phono3py, harmonic phonons, after a fit of force constants to given forces (28 atoms, 175 q-points): 85 s on 16 vCPUs (AMD EPYC).", "phono3py, phonon Boltzmann transport by relaxation times with three-phonon scattering, after a fit of force constants to given forces (28 atoms, 175 q-points): 3.6 min on 16 vCPUs (AMD EPYC).", "Together these used 5.6 vCPU-hours."]}}